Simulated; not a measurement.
{"formula": "Pd5Sb2", "space_group": "C2/m", "property": "relaxed structure and formation energy", "method": {"name": "r²SCAN", "program": "dft", "known_error": "On compounds other than oxides and halides in our tests, it missed measured formation enthalpies by 0.06 eV per atom and volumes by 1.6% on average. Its competing phases and elements may have used any of our builds. Put on one zero, their energies agreed within 0.13 meV per atom in nine of ten, but about one magnetic run in fifty ended in another state."}, "notes": ["DFT took every step of the relaxation. No distortion of lower symmetry was looked for, except any that an order of spins or orbitals brings, so the crystal may be unstable against one.", "The values with spin–orbit coupling rest on a further run, with no atom moved. All the others leave it out.", "The hull is built from a list of measured and predicted phases of these elements, in the same method. Most of those were relaxed by a learned potential and then loosely by DFT, which in a few left the potential's cell as it was.", "In our tests the cohesive energies of 22 transition metals missed by 0.4 eV per atom on average, and a compound carries its elements' errors in proportion.", "The states at the Fermi level are averaged over about 0.1 eV.", "A label such as Pd1 counts that element's sites, in the structure's order.", "The formation energy is relative to fcc Pd (ferromagnetic in r²SCAN, unlike the real metal; the moments lower that metal by about 10 meV per Pd atom) and rhombohedral Sb."], "values": {"formation_energy_eV_per_atom": -0.433, "energy_above_hull_meV_per_atom": 16, "cohesive_energy_eV_per_atom": 4.09, "band_gap_eV": 0.0, "states_at_fermi_level_per_eV_per_atom": 0.42, "unenhanced_sommerfeld_coefficient_mJ_per_K2_per_mol_of_atoms": 1.0, "density_g_per_cm3": 10.83, "volume_Å3_per_atom": 16.99, "magnetic_order": "none", "formation_energy_with_spin_orbit_eV_per_atom": -0.424, "band_gap_with_spin_orbit_eV": 0.0, "states_at_fermi_level_with_spin_orbit_per_eV_per_atom": 0.42, "dimensions_of_bonding": 3, "is_polar": false, "nearest_neighbours_Å": {"Pd–Sb": 2.67}, "neighbours": {"Pd1": "4 Sb (2 at 2.74 and 2 at 2.77 Å) and 8 Pd at 2.83 to 2.90 Å [cuboctahedron]", "Pd2": "4 Sb (1 at 2.67, 1 at 2.75 and 2 at 2.88 Å) and 7 Pd (4 at 2.87, 2 at 3.11 and 1 at 3.15 Å)", "Pd3": "4 Sb (1 at 2.67, 1 at 2.75 and 2 at 2.88 Å) and 6 Pd (2 at 2.86, 2 at 2.87 and 2 at 3.10 Å)", "Pd4": "4 Sb at 2.67 to 2.84 Å and 8 Pd at 2.83 to 3.18 Å", "Sb1": "10 Pd at 2.67 to 2.88 Å", "Sb2": "10 Pd at 2.67 to 2.88 Å"}, "lowest_mixture_of_other_formulas": [{"formula": "Pd8Sb3", "space_group": "R-3c", "share_of_atoms": 0.786, "formation_energy_eV_per_atom": -0.45, "structure_is_from": "the Materials Project"}, {"formula": "Pd2Sb", "space_group": "Cmc2_1", "share_of_atoms": 0.214, "formation_energy_eV_per_atom": -0.446, "structure_is_from": "the Materials Project"}], "energy_above_that_mixture_meV_per_atom": 16}, "measured": ["Measured on Pd5Sb2 (stibiopalladinite, P63cm): density 10.8 g/cm³ (calculated from X-ray cell).", "Measured on Sb2Pd5 (P63cm): volume 16.54 Å³/atom (diffraction)."], "structure": {"cell": {"a": 14.274, "b": 5.676, "c": 6.634, "beta": 117.76}, "sites": [["Pd", "4g", 0, 0.2492, 0], ["Pd", "4i", 0.0898, 0, 0.4253], ["Pd", "4i", 0.3989, 0, 0.2205], ["Pd", "8j", 0.2296, 0.2491, 0.2431], ["Sb", "4i", 0.1248, 0, 0.8569], ["Sb", "4i", 0.3847, 0, 0.6086]], "relaxed_in": "r²SCAN", "before_relaxation": {"source": "a calculated one from the Open Quantum Materials Database", "space_group": "C2/m", "cell": {"a": 14.277, "b": 5.746, "c": 6.683, "beta": 117.68}, "sites": [["Pd", "4g", 0, 0.2488, 0], ["Pd", "4i", 0.0876, 0, 0.4248], ["Pd", "4i", 0.3911, 0, 0.2028], ["Pd", "8j", 0.2284, 0.2486, 0.2518], ["Sb", "4i", 0.1286, 0, 0.8611], ["Sb", "4i", 0.3897, 0, 0.6064]]}}, "notes_on_the_results": {"notes": ["Another structure of this formula, a measured one (COD 9012382) in space group P6_3cm, lies 15 meV per atom below the crystal. That structure has a formation energy of −0.448 eV per atom and 17.0 Å³ per atom, and is listed with 42 atoms in its primitive cell. On its own mesh of k-points, that structure's gap is zero in r²SCAN.", "The relaxed crystal is itself among the listed phases, one built by analogy with a form of Pd₅Bi₂.", "No lower state came from starting with parallel spins."]}, "run_times": {"relaxation_and_ground_state": ["The learned potential PET-MAD, first guess at the structure, which DFT may not use (14 atoms): 18 s on 4 vCPUs (AMD EPYC).", "r²SCAN single point, 4 runs (14 atoms): from 19 s (147 k-points, light settings) to 24 s (48 k-points, spin-polarised) on 4 vCPUs (Intel Xeon), summing to 87 s.", "r²SCAN single point, 5 runs (14 atoms): from 12 s (147 k-points, spin-polarised, light settings) to 20 s (384 k-points) on 16 vCPUs (Intel Xeon), summing to 82 s.", "r²SCAN relaxation, 5 runs (14 atoms): from 8 s (72 k-points, 5 steps) to 55 s (160 k-points, 9 steps) on 16 vCPUs, summing to 3.2 min.", "r²SCAN single point with band energies (14 atoms, 240 k-points, bands at 261 k-points): 38 s on 16 vCPUs (Intel Xeon).", "r²SCAN single point with density of states (14 atoms, 75 k-points, 600-point k-mesh for the density of states): 17 s on 16 vCPUs (Intel Xeon).", "r²SCAN+SOC single point with density of states (14 atoms, 75 k-points, 600-point k-mesh for the density of states): 90 s on 16 vCPUs (Intel Xeon).", "Together these used 2.0 vCPU-hours."]}}